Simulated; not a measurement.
{"material": "PtTe₂ on Mo₀.₇₅W₀.₂₅S₂", "family": "stacked monolayers of transition-metal dichalcogenides", "design": {"first": "Mo0.75W0.25S2", "second": "PtTe2"}, "what": "The band offsets of one monolayer on another. The barrier for an electron is the second sheet's conduction edge less the first's, and for a hole the first's valence edge less the second's. Where a sheet's two faces are of different elements, the one named last faces the other sheet. A polar sheet's free structure may be given either way up. No sheet's stability was tested. Structures are Cartesian, in Å.", "method": "Each free sheet is relaxed in r²SCAN+rVV10 within its structure type, after a rough relaxation in PBEsol. Its band edges against the vacuum are HSE06's, with r²SCAN's shift by spin–orbit coupling. A slightly strained common cell, relaxed in r²SCAN+rVV10, adds the dipole that joining makes. It stands for a twisted or incommensurate stack, on which the spacing and binding depend. The sheets' mixing of states and screening of each other are left out, as are excitons, and an alloy is one ordered cell. All is in VASP, without spin polarisation.", "check_against_measurements": {"summary": "Five measured barriers for electrons, all between dichalcogenides of Mo, W or Pt, were missed by 0.07 eV on average, and the difference between two that share a sheet by 0.13 eV, against 0.29 for predicting no change. Three are differences of excitons' energies that neglect their binding, so are probably too small (Baranowski 2017, Catanzaro 2023, Zhao 2024), one is converted from a valence offset (Li 2021, with Goryca 2019's gaps), and the only one from tunnelling spectra was missed by 0.26 eV (Zhang 2025). No polar sheet, no sheet of Zr, Hf or Pd, and no gap or binding energy was checked.", "properties": {"barrier for electrons": {"bar": "missed, with only five measured junctions and four independent changes, where it asks for six of each (their error in a change was 0.13 eV, against 0.29 for predicting none)", "least_change_taken_as_resolved": "0.3 eV"}}, "failed": {"barrier for holes": "an error in a change of 1.12 eV, against a bar of 0.35 and 1.07 for predicting no change, mostly through three doubtful measurements among nine"}}, "caution": "Some of these results are doubtful; see the notes after them.", "first": {"name": "Mo0.75W0.25S2", "formula": "Mo3WS8", "structure_type": "trigonal prisms, with the metals ordered in a 2×2 cell", "edges_against_the_facing_vacuum_eV": {"r2SCAN": {"valence": -6.063, "conduction": -4.268}, "HSE06": {"valence": -6.303, "conduction": -4.122}, "HSE06_with_spin_orbit_shift": {"valence": -6.196, "conduction": -4.132}}, "edges_in_this_cell's_zone": ["K", "K"], "gap_eV": 2.064, "least_direct_gap_eV": 2.064, "vacuum_rise_from_far_to_facing_side_eV": 0.0, "before_relaxing": {"symbols": ["S", "Mo", "S", "S", "Mo", "S", "S", "Mo", "S", "S", "W", "S"], "cell": [[6.3142, 0.0, 0.0], [-3.1571, 5.468258, 0.0], [0.0, 0.0, 17.153204]], "positions": [[-0.0, 1.822753, 7.0], [0.0, 0.0, 8.576602], [-0.0, 1.822753, 10.153204], [-1.57855, 4.556881, 7.0], [-1.57855, 2.734129, 8.576602], [-1.57855, 4.556881, 10.153204], [3.1571, 1.822753, 7.0], [3.1571, 0.0, 8.576602], [3.1571, 1.822753, 10.153204], [1.57855, 4.556881, 7.0], [1.57855, 2.734129, 8.576602], [1.57855, 4.556881, 10.153204]]}, "relaxed": {"symbols": ["S", "Mo", "S", "S", "Mo", "S", "S", "Mo", "S", "S", "W", "S"], "cell": [[6.349669, 0.0, 0.0], [-3.174834, 5.498974, 0.0], [0.0, 0.0, 17.115936]], "positions": [[0.002438, 1.834399, 7.001207], [-3.170105, 5.496244, 8.557968], [0.002438, 1.834399, 10.114729], [-1.587417, 4.582479, 7.0], [-1.587417, 2.754948, 8.557968], [-1.587417, 4.582479, 10.115936], [3.172396, 1.834399, 7.001207], [-0.00473, 5.496244, 8.557968], [3.172396, 1.834399, 10.114729], [1.587417, 4.579663, 7.001207], [1.587417, 2.749487, 8.557968], [1.587417, 4.579663, 10.114729]]}}, "second": {"name": "PtTe2", "formula": "PtTe2", "structure_type": "octahedra, like CdI₂", "edges_against_the_facing_vacuum_eV": {"r2SCAN": {"valence": -4.886, "conduction": -4.085}, "HSE06": {"valence": -4.987, "conduction": -3.945}, "HSE06_with_spin_orbit_shift": {"valence": -4.587, "conduction": -3.94}}, "edges_in_this_cell's_zone": ["Γ", "0.79 Å⁻¹ from Γ"], "gap_eV": 0.646, "least_direct_gap_eV": 1.376, "vacuum_rise_from_far_to_facing_side_eV": 0.0, "before_relaxing": {"symbols": ["Te", "Pt", "Te"], "cell": [[3.9182, 0.0, 0.0], [-1.9591, 3.393261, 0.0], [0.0, 0.0, 17.092035]], "positions": [[0.0, 2.262174, 7.0], [0.0, 0.0, 8.546017], [1.9591, 1.131087, 10.092035]]}, "relaxed": {"symbols": ["Te", "Pt", "Te"], "cell": [[3.96068, 0.0, 0.0], [-1.98034, 3.43005, 0.0], [0.0, 0.0, 16.809308]], "positions": [[-0.0, 2.2867, 7.0], [-0.0, 0.0, 8.404654], [1.98034, 1.14335, 9.809308]]}}, "alignment": "type II, with electrons in Mo₀.₇₅W₀.₂₅S₂ and holes in PtTe₂, 0.56 eV apart", "barriers_from_first_into_second_eV": {"electron": 0.084, "hole": -1.502}, "stack": {"principal_strains": [[0.0139, 0.0139], [-0.0134, -0.0134]], "spacing_A": 3.566, "rigid_binding_meV_per_A2": 16.03, "rise_of_second_sheet_by_the_dipole_eV": -0.108, "before_relaxing": {"symbols": ["S", "Mo", "S", "S", "Mo", "S", "S", "Mo", "S", "S", "W", "S", "S", "Mo", "S", "S", "Mo", "S", "S", "Mo", "S", "S", "W", "S", "S", "Mo", "S", "S", "Mo", "S", "S", "Mo", "S", "S", "W", "S", "S", "Mo", "S", "S", "Mo", "S", "S", "Mo", "S", "S", "W", "S", "S", "Mo", "S", "S", "Mo", "S", "S", "Mo", "S", "S", "W", "S", "S", "Mo", "S", "S", "Mo", "S", "S", "Mo", "S", "S", "W", "S", "S", "Mo", "S", "S", "Mo", "S", "S", "Mo", "S", "S", "W", "S", "Te", "Pt", "Te", "Te", "Pt", "Te", "Te", "Pt", "Te", "Te", "Pt", "Te", "Te", "Pt", "Te", "Te", "Pt", "Te", "Te", "Pt", "Te", "Te", "Pt", "Te", "Te", "Pt", "Te", "Te", "Pt", "Te", "Te", "Pt", "Te", "Te", "Pt", "Te", "Te", "Pt", "Te", "Te", "Pt", "Te", "Te", "Pt", "Te", "Te", "Pt", "Te", "Te", "Pt", "Te", "Te", "Pt", "Te", "Te", "Pt", "Te"], "cell": [[17.033508, 0.0, 0.0], [8.516756, 14.751451, 0.0], [0.0, 0.0, 23.417244]], "positions": [[15.815896, 11.236504, 7.001207], [20.67811, 10.535704, 8.557968], [15.815896, 11.236504, 10.114729], [18.858529, 10.185526, 7.0], [17.645474, 11.586241, 8.557968], [18.858529, 10.185526, 10.115936], [13.386275, 9.132391, 7.001207], [18.252002, 8.434633, 8.557968], [13.386275, 9.132391, 10.114729], [16.423301, 8.080334, 7.001207], [15.208491, 9.483076, 8.557968], [16.423301, 8.080334, 10.114729], [21.899292, 9.129154, 7.001207], [9.727998, 8.428354, 8.557968], [21.899292, 9.129154, 10.114729], [7.908416, 8.078175, 7.0], [6.695361, 9.47889, 8.557968], [7.908416, 8.078175, 10.115936], [19.469671, 7.02504, 7.001207], [7.301889, 6.327283, 8.557968], [19.469671, 7.02504, 10.114729], [5.473189, 5.972984, 7.001207], [4.258378, 7.375726, 8.557968], [5.473189, 5.972984, 10.114729], [10.949179, 7.021804, 7.001207], [15.811393, 6.321004, 8.557968], [10.949179, 7.021804, 10.114729], [13.991811, 5.970825, 7.0], [12.778757, 7.37154, 8.557968], [13.991811, 5.970825, 10.115936], [8.519558, 4.91769, 7.001207], [13.385285, 4.219933, 8.557968], [8.519558, 4.91769, 10.114729], [11.556584, 3.865634, 7.001207], [10.341774, 5.268376, 8.557968], [11.556584, 3.865634, 10.114729], [17.032575, 4.914453, 7.001207], [4.86128, 4.213654, 8.557968], [17.032575, 4.914453, 10.114729], [3.041699, 3.863475, 7.0], [18.862152, 5.26419, 8.557968], [3.041699, 3.863475, 10.115936], [14.602954, 2.81034, 7.001207], [2.435172, 2.112583, 8.557968], [14.602954, 2.81034, 10.114729], [17.63998, 1.758283, 7.001207], [16.425169, 3.161026, 8.557968], [17.63998, 1.758283, 10.114729], [6.082462, 2.807103, 7.001207], [10.944676, 2.106304, 8.557968], [6.082462, 2.807103, 10.114729], [9.125094, 1.756125, 7.0], [7.91204, 3.15684, 8.557968], [9.125094, 1.756125, 10.115936], [3.652841, 0.70299, 7.001207], [8.518568, 0.005232, 8.557968], [3.652841, 0.70299, 10.114729], [15.206623, 14.402385, 7.001207], [5.475057, 1.053675, 8.557968], [15.206623, 14.402385, 10.114729], [12.165857, 0.699753, 7.001207], [25.544827, 14.750405, 8.557968], [12.165857, 0.699753, 10.114729], [23.725246, 14.400226, 7.0], [13.995435, 1.04949, 8.557968], [23.725246, 14.400226, 10.115936], [18.252992, 13.347091, 7.001207], [23.118719, 12.649334, 8.557968], [18.252992, 13.347091, 10.114729], [21.290018, 12.295034, 7.001207], [20.075208, 13.697777, 8.557968], [21.290018, 12.295034, 10.114729], [9.732501, 13.343854, 7.001207], [14.594715, 12.643055, 8.557968], [9.732501, 13.343854, 10.114729], [12.775133, 12.292876, 7.0], [11.562079, 13.693591, 8.557968], [12.775133, 12.292876, 10.115936], [7.30288, 11.239741, 7.001207], [12.168606, 10.541983, 8.557968], [7.30288, 11.239741, 10.114729], [10.339906, 10.187684, 7.001207], [9.125096, 11.590426, 8.557968], [10.339906, 10.187684, 10.114729], [20.929511, 11.557085, 16.417244], [22.274262, 13.368667, 15.01259], [20.033011, 13.627464, 13.607936], [20.48126, 7.675124, 16.417244], [21.826011, 9.486706, 15.01259], [19.58476, 9.745504, 13.607936], [17.343509, 10.004301, 16.417244], [18.68826, 11.815883, 15.01259], [16.447009, 12.07468, 13.607936], [16.895259, 6.12234, 16.417244], [18.240009, 7.933922, 15.01259], [15.998758, 8.192719, 13.607936], [16.447008, 2.240379, 16.417244], [17.791759, 4.051961, 15.01259], [15.550508, 4.310758, 13.607936], [14.205758, 12.333478, 16.417244], [15.550509, 14.145059, 15.01259], [13.309258, 14.403857, 13.607936], [13.757507, 8.451517, 16.417244], [15.102258, 10.263098, 15.01259], [12.861007, 10.521896, 13.607936], [13.309257, 4.569556, 16.417244], [14.654008, 6.381137, 15.01259], [12.412757, 6.639935, 13.607936], [12.861006, 0.687595, 16.417244], [14.205757, 2.499177, 15.01259], [11.964506, 2.757974, 13.607936], [10.619756, 10.780693, 16.417244], [11.964507, 12.592275, 15.01259], [9.723256, 12.851072, 13.607936], [10.171506, 6.898732, 16.417244], [11.516256, 8.710314, 15.01259], [9.275005, 8.969111, 13.607936], [9.723255, 3.016771, 16.417244], [11.068006, 4.828353, 15.01259], [8.826755, 5.08715, 13.607936], [17.79176, 13.886262, 16.417244], [10.619755, 0.946392, 15.01259], [8.378504, 1.20519, 13.607936], [7.033754, 9.227909, 16.417244], [8.378505, 11.039491, 15.01259], [23.170762, 11.298288, 13.607936], [6.585504, 5.345948, 16.417244], [7.930255, 7.15753, 15.01259], [5.689004, 7.416327, 13.607936], [6.137253, 1.463987, 16.417244], [7.482004, 3.275569, 15.01259], [5.240753, 3.534366, 13.607936], [2.999502, 3.793164, 16.417244], [4.344253, 5.604745, 15.01259], [19.13651, 5.863543, 13.607936], [11.068007, 14.662654, 16.417244], [3.896002, 1.722784, 15.01259], [1.654751, 1.981582, 13.607936], [24.515513, 13.10987, 16.417244], [0.31, 0.17, 15.01259], [15.102257, 0.428797, 13.607936]]}, "relaxed": {"symbols": ["S", "Mo", "S", "S", "Mo", "S", "S", "Mo", "S", "S", "W", "S", "S", "Mo", "S", "S", "Mo", "S", "S", "Mo", "S", "S", "W", "S", "S", "Mo", "S", "S", "Mo", "S", "S", "Mo", "S", "S", "W", "S", "S", "Mo", "S", "S", "Mo", "S", "S", "Mo", "S", "S", "W", "S", "S", "Mo", "S", "S", "Mo", "S", "S", "Mo", "S", "S", "W", "S", "S", "Mo", "S", "S", "Mo", "S", "S", "Mo", "S", "S", "W", "S", "S", "Mo", "S", "S", "Mo", "S", "S", "Mo", "S", "S", "W", "S", "Te", "Pt", "Te", "Te", "Pt", "Te", "Te", "Pt", "Te", "Te", "Pt", "Te", "Te", "Pt", "Te", "Te", "Pt", "Te", "Te", "Pt", "Te", "Te", "Pt", "Te", "Te", "Pt", "Te", "Te", "Pt", "Te", "Te", "Pt", "Te", "Te", "Pt", "Te", "Te", "Pt", "Te", "Te", "Pt", "Te", "Te", "Pt", "Te", "Te", "Pt", "Te", "Te", "Pt", "Te", "Te", "Pt", "Te", "Te", "Pt", "Te"], "cell": [[17.033508, 0.0, 0.0], [8.516756, 14.751451, 0.0], [0.0, 0.0, 23.525289]], "positions": [[15.813213, 11.234465, 7.003985], [20.676034, 10.536023, 8.549334], [15.81138, 11.227889, 10.087327], [18.858487, 10.188131, 7.00034], [17.643405, 11.587111, 8.545349], [18.850824, 10.189671, 10.085869], [13.384969, 9.131057, 7.005443], [18.254045, 8.437246, 8.540815], [13.389257, 9.127154, 10.094438], [16.42318, 8.080756, 7.000608], [15.206914, 9.480339, 8.543904], [16.42811, 8.080459, 10.076753], [21.898425, 9.12803, 7.007073], [9.72604, 8.429318, 8.550133], [21.89769, 9.128943, 10.09824], [7.908813, 8.079384, 7.004308], [6.696263, 9.477471, 8.550657], [7.906215, 8.075943, 10.098519], [19.473413, 7.024447, 7.003779], [7.299732, 6.328411, 8.54549], [19.473289, 7.032334, 10.089601], [5.471045, 5.97396, 7.005076], [21.292988, 7.376214, 8.548481], [5.470273, 5.968725, 10.093477], [10.949038, 7.021161, 7.005633], [15.811774, 6.319695, 8.546569], [10.943777, 7.021999, 10.094412], [13.991701, 5.97115, 7.004764], [12.778613, 7.369342, 8.550378], [13.994192, 5.970837, 10.099237], [8.520168, 4.918533, 7.000604], [13.38565, 4.221553, 8.550708], [8.516459, 4.915675, 10.0749], [11.556533, 3.86683, 7.004113], [10.341033, 5.27032, 8.544425], [11.552495, 3.873716, 10.089629], [17.033208, 4.912722, 7.006169], [4.86003, 4.21118, 8.549112], [17.036753, 4.91352, 10.092871], [3.041465, 3.86257, 7.005086], [18.864989, 5.264301, 8.549657], [3.041889, 3.863106, 10.101144], [14.602801, 2.811464, 7.007127], [2.433562, 2.11457, 8.549198], [14.601957, 2.807697, 10.098029], [17.636926, 1.76195, 7.003261], [16.422854, 3.161297, 8.549894], [17.631968, 1.756313, 10.087863], [6.079973, 2.80453, 7.003924], [10.946321, 2.107462, 8.546651], [6.087661, 2.801298, 10.088595], [9.12628, 1.754547, 7.000706], [7.913196, 3.154238, 8.540613], [9.131753, 1.760921, 10.087249], [3.655611, 0.704387, 7.006315], [8.520035, 0.006662, 8.549765], [3.651112, 0.707613, 10.095231], [15.206816, 14.402131, 7.007274], [5.475644, 1.051732, 8.550467], [15.208585, 14.403098, 10.098778], [12.166851, 0.697991, 7.006689], [25.54222, 14.750875, 8.540015], [12.166288, 0.698998, 10.097591], [23.723835, 14.399011, 7.0], [13.99576, 1.047472, 8.548864], [23.726994, 14.392719, 10.084494], [18.255198, 13.349538, 7.006669], [23.11964, 12.647087, 8.545729], [18.252049, 13.347582, 10.097041], [21.288104, 12.295714, 7.006502], [20.0748, 13.698308, 8.55153], [21.28884, 12.295707, 10.094487], [9.733483, 13.344072, 7.000324], [14.593387, 12.642518, 8.550425], [9.731847, 13.349422, 10.077307], [12.775705, 12.29274, 7.004823], [11.563852, 13.695335, 8.546621], [12.773898, 12.294752, 10.09766], [7.304791, 11.237389, 7.004426], [12.169721, 10.542465, 8.550595], [7.312384, 11.23911, 10.089487], [10.339741, 10.18927, 7.006272], [9.127824, 11.591511, 8.545272], [10.341462, 10.191656, 10.095704], [20.930195, 11.557914, 16.521977], [22.273174, 13.369594, 15.087859], [20.033436, 13.627593, 13.652673], [20.480815, 7.675363, 16.522956], [21.828515, 9.48569, 15.093245], [19.59402, 9.741582, 13.660197], [17.343473, 10.004066, 16.520588], [18.688841, 11.816269, 15.087424], [16.449543, 12.080452, 13.657992], [16.895874, 6.121606, 16.521598], [18.241344, 7.93261, 15.087437], [15.992974, 8.193933, 13.665455], [16.446956, 2.239357, 16.522399], [17.791569, 4.050813, 15.087667], [15.547677, 4.309902, 13.652637], [14.204712, 12.333236, 16.524306], [15.550374, 14.145174, 15.092495], [13.311725, 14.401365, 13.653394], [13.758011, 8.451547, 16.520936], [15.102075, 10.264865, 15.088766], [12.859566, 10.525776, 13.65404], [13.309512, 4.570521, 16.525034], [14.653157, 6.379859, 15.089468], [12.416558, 6.640008, 13.654104], [12.859854, 0.687646, 16.521607], [14.205347, 2.500682, 15.092054], [11.966876, 2.754725, 13.656884], [10.619042, 10.780259, 16.521158], [11.963933, 12.590965, 15.090476], [9.722997, 12.844174, 13.664681], [10.172173, 6.899732, 16.521003], [11.51799, 8.711245, 15.087064], [9.27433, 8.967169, 13.654854], [9.722997, 3.017162, 16.520296], [11.069771, 4.829638, 15.089523], [8.831239, 5.090001, 13.665931], [17.792475, 13.885375, 16.521429], [10.619695, 0.945105, 15.08692], [8.3718, 1.199077, 13.658834], [7.034901, 9.226996, 16.525289], [8.376198, 11.038912, 15.089478], [23.165316, 11.297494, 13.656923], [6.584392, 5.345175, 16.521427], [7.929916, 7.157544, 15.090123], [5.689556, 7.420685, 13.653849], [6.138251, 1.464504, 16.523353], [7.480486, 3.275627, 15.08717], [5.235742, 3.538828, 13.657494], [2.999454, 3.793106, 16.520126], [4.343228, 5.605751, 15.087614], [19.133999, 5.85731, 13.65572], [11.067656, 14.663167, 16.521944], [3.896706, 1.721958, 15.089603], [1.662925, 1.982718, 13.657185], [24.515612, 13.110572, 16.520591], [0.31129, 0.170822, 15.085972], [15.099792, 0.437852, 13.660768]]}}, "notes_on_the_results": {"warnings": ["One barrier is too near zero for this method to settle the type of alignment."]}, "run_times": ["r²SCAN+rVV10 relaxation of a free sheet in VASP, on 5×5 k-points (12 atoms): 1,232 s on 16 vCPUs (AMD EPYC).", "r²SCAN and HSE06 bands of a free sheet in VASP, on 6×6 k-points (12 atoms): 206 s on 60 vCPUs (Intel Xeon).", "r²SCAN bands of a free sheet with spin–orbit coupling in VASP, on 6×6 k-points (12 atoms): 203 s on 60 vCPUs (Intel Xeon).", "r²SCAN+rVV10 relaxation of a free sheet in VASP, on 8×8 k-points (3 atoms): 242 s on 16 vCPUs (AMD EPYC).", "r²SCAN and HSE06 bands of a free sheet in VASP, on 12×12 k-points (3 atoms): 158 s on 16 vCPUs (Intel Xeon).", "r²SCAN bands of a free sheet with spin–orbit coupling in VASP, on 24×24 k-points (3 atoms): 163 s on 16 vCPUs (Intel Xeon).", "r²SCAN+rVV10 search for the stack's spacing in VASP, on 2×2 k-points (141 atoms): 3,589 s on 60 vCPUs (Intel Xeon).", "r²SCAN+rVV10 relaxation of the stack in VASP, on 2×2 k-points (141 atoms): 4,108 s on 60 vCPUs (Intel Xeon).", "r²SCAN+rVV10 energy and dipole of the stack in VASP, on 2×2 k-points (141 atoms): 4,402 s on 60 vCPUs (AMD EPYC).", "r²SCAN+rVV10 energy and dipole of the stack's lower sheet in VASP, on 2×2 k-points (84 atoms): 2,103 s on 60 vCPUs (AMD EPYC).", "r²SCAN+rVV10 energy and dipole of the stack's upper sheet in VASP, on 2×2 k-points (57 atoms): 578 s on 60 vCPUs (Intel Xeon)."]}